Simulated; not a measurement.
{"what": "The least recoil energy that knocks F off a surface, as in sputtering and in the ion step of plasma atomic layer etching", "surface": "a rearranged form of bare monoclinic HfO₂(001), then modified (O replaced by 2 F: 6 in the cell, or 5.7 per nm²)", "kick": "It's given to the F atom, along the outward normal.", "series": "Other records change the material, its ending, the modifier, its coverage, the kicked atoms or the angle.", "method": "Born–Oppenheimer molecular dynamics in plane-wave PAW DFT, with r²SCAN in VASP, a cutoff of 400 eV and no dipole correction. It has Γ alone, Gaussian smearing of 0.08 eV, whose free energy it follows, and the PAW files F, Hf_pv and O.", "search": "The kicked atoms are given one common velocity, and the rest start still, at 0 K. Velocity Verlet moves them on VASP's forces, with no thermostat and a time step that keeps each move under about 0.1 Å. As bonds stretch, the electrons are solved again from spin-polarised starts, and a lower state is taken. A trial near the threshold then goes back to about where that state became the lower. The energy that it still gains is added to the outward motion of the kicked atoms and their ligands. A trial ends once the leading atom has turned back, or has come clear, with whatever it carries, by 2.5 Å more than the covalent radii's sum and at least 4 Å, or by 0.8 Å less once it's over the whole slab and pulled by under 0.2 eV/Å. One that does neither in 1.6 ps or 700 steps, or that nears the slab's next image, counts as not leaving. One that is clear counts as leaving if it has energy to spare. That is its kinetic energy along the normal, less the binding that remains and the numerical drift of the total energy, of which a hot molecule, or one with atoms that weren't kicked, is charged only its rise's share. The binding comes from the slab and the fragment calculated apart, each neutral and as it stands. Kicks are tried until one that takes it off and one that doesn't lie within 6%. That assumes that a stronger kick never does less, which can fail where the atom runs into others or can take them with it. Where that seemed likely, a weaker kick was tried too.", "limits": "This is one site and one direction, and counts only the first flight. What leaves is taken to be neutral, and the electrons stay in their lowest state that was found. Their total spin is free to change, which a real flight may be too quick for, and would then cost more. There are no vibrations, which would spread the threshold, and no spin–orbit coupling, which would lower it for a heavy open-shell atom. It isn't the ion energy at which sputtering begins, since an ion passes on only part of its energy, and that has to be turned outwards.", "check_against_measurements": "Three thresholds in r²SCAN were checked against electron-beam damage. A threshold's largest part is the energy to free an atom, which was checked by 24 elements' cohesive energies, without zero-point or spin–orbit terms. In r²SCAN those are a mean of 0.36 eV (6%) off, and the differences between elements 0.51 eV (25%), of which 94% have the right sign. The three thresholds meet the marks that were set beforehand, and those differences miss theirs, of 20%. Neither check has a surface of this sort, so it's unchecked.", "slab": "Hf₃₂F₁₂O₅₈, over 106 Å². The slab was cut from the bulk crystal, with 4 trilayers, of which the lowest is held. Its back is bare and relaxed. All that, and any count in its name, describes the surface as it was first made. A further search with nothing added, on learned potentials and then in DFT, found a rearranged form, which is the start here. Its energy against the first, in eV a cell, is -0.35 in r²SCAN+rVV10, -0.07 in RPBE and -0.15 in rev-vdW-DF2. Back bonds broken: 2 Hf–O. New ones: 2 Hf–O. A real surface needn't have this form. The modified layer is the lowest, in r²SCAN+rVV10 in our DFT code, of those that learned potentials proposed after 14,678 trial structures. A plasma leaves a layer that is less ordered, and often thicker. Its lattice is r²SCAN+rVV10's, from our DFT code. Its free atoms were relaxed in r²SCAN in VASP, to a largest force of 0.04 eV/Å.", "threshold_in_r²SCAN": {"eV": 7.82, "between_eV": [7.614, 8.017], "found": "where the spare energy vanishes, by interpolation", "the_F_leaves_just_above_it_as": "F", "ratio_to_the_frozen_removal_energy": 1.07}, "doubts": ["Some of these results are doubtful; see the notes after them."], "the_kicked_atoms": {"about": "In r²SCAN, before the kick. Bonds are judged by distance, up to 1.25 times the covalent radii's sum, but none is counted between a compound's cations, and only one for an H on a non-metal. Bader's charges scatter by about 0.1 e between like atoms.", "kicked_mass_Da": 19.0, "depth_of_the_F_under_the_highest_atom_Å": 0.0, "bonds_to_the_rest_Å": {"F–Hf": [1.89]}, "Bader_charges_e": {"the_kicked_F": -0.67, "mean_of_the_atoms_that_hold_it": {"Hf": 2.74}}, "the_slab's_gap_on_these_k_points_eV": 4.28}, "frozen_removal_energy": {"about": "The energy to take the kicked atoms far away with every atom frozen, theirs and the slab's, as single points on the r²SCAN structure. The slab and the free atoms are each neutral, and each the lowest that a few starting spins led to. The other methods start from r²SCAN's electronic states, and only rVV10 has long-range dispersion. Nothing relaxes, so it's more than a desorption energy.", "eV": {"r²SCAN": 7.29, "r²SCAN+rVV10": 7.35, "PBEsol": 7.58, "RPBE": 6.98, "HSE06": 7.1}, "the_methods": "agree that it costs energy", "spread_eV": 0.6, "spread_%_of_r²SCAN's": 8.3, "moments_in_r²SCAN_μB": {"free F": 1, "the slab that is left": 0.99}}, "trials_in_r²SCAN": [{"kick_eV": 7.614, "outcome": "F comes clear, but would fall back", "after_fs": 61, "steps_calculated": 41, "highest_rise_Å": 3.25, "kinetic_energy_along_the_normal_eV": 1.33, "binding_that_remains_eV": 1.46, "spare_eV": -0.21, "gained_by_changes_of_spin_state_eV": 0.03, "drift_of_the_total_energy_%_of_the_kick": 1.1}, {"kick_eV": 8.017, "outcome": "F leaves", "after_fs": 54, "steps_calculated": 38, "highest_rise_Å": 3.18, "kinetic_energy_along_the_normal_eV": 1.78, "binding_that_remains_eV": 1.48, "spare_eV": 0.2, "gained_by_changes_of_spin_state_eV": 0.03, "drift_of_the_total_energy_%_of_the_kick": 1.2}, {"kick_eV": 8.458, "outcome": "F leaves", "after_fs": 51, "steps_calculated": 38, "highest_rise_Å": 3.19, "kinetic_energy_along_the_normal_eV": 2.2, "binding_that_remains_eV": 1.51, "spare_eV": 0.6, "gained_by_changes_of_spin_state_eV": 0.03, "drift_of_the_total_energy_%_of_the_kick": 1.1}, {"kick_eV": 10.51, "outcome": "F leaves", "after_fs": 41, "steps_calculated": 38, "highest_rise_Å": 3.21, "kinetic_energy_along_the_normal_eV": 4.27, "binding_that_remains_eV": 1.55, "spare_eV": 2.6, "gained_by_changes_of_spin_state_eV": 0.03, "drift_of_the_total_energy_%_of_the_kick": 1.0}], "the_slowest_flight_that_left": {"about": "In r²SCAN, after the kick of 8.017 eV. The rise, the kinetic energy and the pull are along the normal, for the centre of mass of the kicked atoms with any ligands that hung on them, less any that have broken away. Their moment is that within the PAW spheres, which hold only part of it.", "columns": ["fs", "rise_Å", "kinetic_energy_eV", "the_cell's_potential_energy_eV", "pull_back_eV_per_Å", "moment_μB"], "rows": [[6.17, 0.54, 6.56, 1.48, 3.73, 0.0], [13.24, 1.07, 4.72, 3.24, 3.02, 0.0], [20.08, 1.51, 3.58, 4.31, 2.17, 0.0], [29.55, 2.04, 2.66, 5.24, 1.35, 0.0], [40.37, 2.56, 2.08, 5.77, 0.85, 0.0], [50.21, 3.0, 1.85, 5.96, 0.37, 0.34]], "hardest_pull_eV_per_Å": 3.73, "at_a_rise_of_Å": 0.54, "as_F_comes_clear": {"angle_from_the_normal_deg": 11, "kinetic_energy_of_its_sideways_motion_eV": 0.07, "kinetic_energy_of_the_slab_eV": 0.24, "largest_move_of_an_atom_of_the_slab_Å": 0.25}}, "least_energy_of_a_particle_that_could_give_the_kick": {"about": "By the kinematics of one elastic head-on collision, from the r²SCAN threshold. They hold only for one direct hit from behind the atom, as by an electron that has crossed a thin foil, and aren't thresholds for a plasma's ions.", "an_ion_eV": {"He": 13.6, "Ne": 7.83, "Ar": 8.95, "Kr": 13.0, "Xe": 17.7}, "an_electron_keV": 63.7}, "tests_of_the_method": {"The frozen removal energy in r²SCAN on a shifted 2×2 mesh": {"eV": 7.31, "difference_eV": 0.01, "difference_%": 0.2}}, "structure": {"about": "In Å, with atoms counted from 0.", "cell": [[10.179, 0.0, 0.0], [0.0, 10.368, 0.0], [0.0, 0.0, 24.9]], "symbols": ["O", "O", "O", "O", "O", "O", "O", "O", "Hf", "Hf", "Hf", "Hf", "Hf", "Hf", "Hf", "Hf", "O", "O", "O", "O", "O", "O", "O", "O", "O", "O", "O", "O", "O", "O", "O", "O", "Hf", "Hf", "Hf", "Hf", "Hf", "Hf", "Hf", "Hf", "O", "O", "O", "O", "O", "O", "O", "O", "O", "O", "O", "O", "O", "O", "O", "O", "Hf", "Hf", "Hf", "Hf", "Hf", "Hf", "Hf", "Hf", "O", "O", "O", "O", "O", "O", "O", "O", "O", "O", "O", "O", "O", "O", "O", "O", "Hf", "Hf", "Hf", "Hf", "Hf", "Hf", "Hf", "Hf", "O", "F", "F", "F", "O", "F", "F", "F", "F", "F", "F", "F", "F", "F"], "positions": [[4.043, 3.686, 2.0], [4.043, 8.87, 2.0], [9.132, 3.686, 2.0], [9.132, 8.87, 2.0], [1.29, 1.035, 2.263], [1.29, 6.219, 2.263], [6.38, 1.035, 2.263], [6.38, 6.219, 2.263], [2.806, 4.949, 2.895], [2.806, 10.134, 2.895], [7.896, 4.949, 2.895], [7.896, 10.134, 2.895], [0.106, 2.399, 3.099], [0.106, 7.583, 3.099], [5.196, 2.399, 3.099], [5.196, 7.583, 3.099], [1.55, 3.67, 3.667], [1.55, 8.854, 3.667], [6.64, 3.67, 3.667], [6.64, 8.854, 3.667], [3.633, 1.3, 3.998], [3.633, 6.484, 3.998], [8.723, 1.3, 3.998], [8.723, 6.484, 3.998], [3.928, 3.976, 4.56], [3.927, 9.168, 4.569], [9.004, 3.981, 4.574], [9.006, 9.165, 4.579], [0.855, 1.614, 5.009], [0.855, 6.803, 5.007], [5.944, 1.617, 5.015], [5.947, 6.803, 5.006], [2.484, 2.802, 5.438], [2.481, 7.992, 5.443], [7.561, 2.815, 5.461], [7.559, 8.003, 5.465], [4.752, 0.219, 5.833], [4.761, 5.397, 5.816], [9.829, 0.227, 5.825], [9.822, 5.417, 5.815], [1.239, 4.189, 6.238], [1.244, 9.379, 6.248], [6.345, 4.186, 6.278], [6.348, 9.39, 6.275], [3.176, 1.29, 6.74], [3.178, 6.463, 6.722], [8.251, 1.29, 6.765], [8.246, 6.468, 6.741], [3.599, 3.813, 7.098], [3.594, 8.997, 7.11], [8.697, 3.813, 7.134], [8.695, 8.998, 7.142], [0.402, 0.944, 7.692], [0.401, 6.132, 7.683], [5.513, 0.961, 7.714], [5.527, 6.139, 7.67], [2.047, 4.94, 8.006], [2.041, 10.11, 8.045], [7.205, 4.987, 8.077], [7.197, 10.154, 8.084], [4.301, 2.38, 8.463], [4.33, 7.55, 8.443], [9.377, 2.372, 8.501], [9.399, 7.568, 8.524], [0.847, 3.523, 8.876], [0.867, 8.713, 8.885], [5.9, 3.616, 8.906], [5.936, 8.75, 8.848], [2.725, 1.271, 9.386], [2.742, 6.451, 9.34], [7.793, 1.355, 9.451], [7.854, 6.489, 9.421], [3.161, 3.928, 9.629], [3.222, 9.084, 9.664], [8.285, 3.955, 9.697], [8.27, 9.181, 9.719], [5.036, 1.709, 10.386], [5.089, 6.815, 10.331], [0.038, 1.569, 10.371], [0.033, 6.776, 10.379], [1.684, 2.756, 10.637], [1.712, 7.905, 10.743], [6.726, 2.846, 10.638], [6.667, 8.123, 10.709], [3.904, 0.1, 10.985], [3.759, 5.433, 10.956], [8.953, 0.244, 11.274], [8.928, 5.459, 11.216], [2.595, 6.609, 11.904], [9.551, 5.92, 12.941], [0.292, 4.068, 11.383], [7.922, 9.025, 12.162], [5.442, 9.442, 11.469], [9.626, 0.773, 12.963], [10.482, -1.119, 11.421], [2.667, -1.107, 12.095], [2.615, 1.421, 11.95], [7.287, 6.529, 11.88], [2.72, 3.915, 12.035], [7.774, 3.885, 12.096], [5.37, 4.231, 11.513], [7.324, 1.346, 11.928]], "held_atoms": [0, 1, 2, 3, 4, 5, 6, 7, 8, 9, 10, 11, 12, 13, 14, 15, 16, 17, 18, 19, 20, 21, 22, 23], "kicked_atoms": [93], "direction_of_the_kick": [0, 0, 1], "moves_of_over_0.2_Å_by_the_end_of_the_trial_at_8.017_eV": {"O 78": [0.03, 0.01, 0.25], "F 93": [-0.3, -0.22, 3.18]}}, "notes_on_the_results": {"doubts": ["At 8.441 eV: The electrons didn't converge after 40 fs of a trajectory.", "At 7.599 eV: The electrons didn't converge after 45 fs of a trajectory.", "At 7.614 eV much binding remained where the trajectory stopped, 1.46 eV (19% of the kick). That usually means that the fragment still shares charge with the slab, which r²SCAN exaggerates. Any further loss to the slab is neglected.", "At 8.017 eV much binding remained where the trajectory stopped, 1.48 eV (18% of the kick). That usually means that the fragment still shares charge with the slab, which r²SCAN exaggerates. Any further loss to the slab is neglected."]}, "run_times": ["r²SCAN relaxation in VASP (102 atoms): 630 s on 32 vCPUs (Intel Xeon).", "single point in VASP (r²SCAN), 8 runs (101 to 102 atoms): 69 to 1,137 s each on 32 vCPUs (AMD EPYC, Intel Xeon).", "single points of a free atom or molecule in VASP, in several spin states (r²SCAN) (1 atoms): 45 s on 16 vCPUs (AMD EPYC).", "a leg of a r²SCAN trajectory in VASP, 10 runs (102 atoms): 2,604 to 5,762 s each on 32 vCPUs (AMD EPYC, Intel Xeon).", "a leg of a trajectory in VASP, with no result, 2 runs: 3,162 to 3,485 s each on 32 vCPUs (AMD EPYC).", "single points in VASP (r²SCAN, r²SCAN+rVV10, PBEsol, RPBE), 2 runs (101 to 102 atoms): 185 to 457 s each on 32 vCPUs (AMD EPYC, Intel Xeon).", "single points of a free atom or molecule in VASP, in several spin states (r²SCAN, r²SCAN+rVV10, PBEsol, RPBE) (1 atoms): 59 s on 16 vCPUs (AMD EPYC).", "r²SCAN single point in VASP, with Bader's charges by critic2 (102 atoms): 171 s on 32 vCPUs (AMD EPYC).", "single points in VASP (r²SCAN, HSE06), 2 runs (101 to 102 atoms): 925 to 2,773 s each on 32 vCPUs (AMD EPYC).", "single points of a free atom or molecule in VASP, in several spin states (r²SCAN, HSE06) (1 atoms): 47 s on 16 vCPUs (AMD EPYC)."]}